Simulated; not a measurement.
{"formula": "RbAlAs2O7", "space_group": "P-1", "property": "dielectric response", "method": {"name": "r²SCAN perturbation theory, at 0 K", "program": "dft", "known_error": "In our tests against measurements, in r²SCAN, electronic permittivities of main-group and closed-shell compounds were typically 4% too high (65 crystals), and static ones under 20 were 4% off (85, mostly measured at room temperature)."}, "notes": ["The indices and the reflectance, at normal incidence, hold well below the gap and above the vibrations, and the polarisability is by Clausius and Mossotti's relation. A single permittivity is a mean over directions, and the single index and the reflectance follow from the mean electronic permittivity. The principal indices are listed lowest first, and the birefringence is their spread.", "Tensors have x along a and y in the plane of a and b, and a Born tensor is that of the atom at its site's listed position, with a row for each direction of the field. An element's sites are numbered in the structure's order.", "The listed frequencies are harmonic, at Γ and transverse, with each degenerate set given once. Stability away from Γ wasn't calculated.", "The remaining notes are on the crystal's structure and ground state.", "The gap in r²SCAN is typically 20 to 30% too narrow, by our tests."], "values": {"static_permittivity": 7.99, "electronic_permittivity": 2.79, "ionic_permittivity": 5.19, "refractive_index": 1.67, "principal_refractive_indices": [1.641, 1.684, 1.69], "birefringence": 0.049, "reflectance_below_the_gap": 0.063, "electronic_polarisability_Å3_per_formula_unit": 13.7, "static_permittivity_tensor": [[7.5, 0.98, -1.54], [0.98, 8.06, -1.92], [-1.54, -1.92, 8.4]], "electronic_permittivity_tensor": [[2.78, 0.06, -0.06], [0.06, 2.81, 0.03], [-0.06, 0.03, 2.79]], "born_charges_e": [{"site": "Rb1", "mean": 1.27, "tensor": [[1.29, -0.01, 0.15], [-0.03, 1.37, -0.02], [0.16, 0.06, 1.15]]}, {"site": "Rb2", "mean": 1.27, "tensor": [[1.31, 0.05, 0.06], [-0.01, 1.32, 0.25], [-0.03, 0.12, 1.19]]}, {"site": "Al", "mean": 3.52, "tensor": [[3.46, -0.3, -0.38], [-0.14, 3.42, 0.11], [0.44, 0.02, 3.67]]}, {"site": "As1", "mean": 3.38, "tensor": [[3.62, 0.51, -0.44], [0.19, 3.14, -0.32], [-0.29, 0.12, 3.4]]}, {"site": "As2", "mean": 3.4, "tensor": [[3.06, 0.13, 0.07], [0.41, 3.83, 0.21], [-0.46, -0.18, 3.31]]}, {"site": "O1", "mean": -1.69, "tensor": [[-2.43, -0.38, -0.06], [-0.38, -1.31, -0.18], [-0.16, -0.19, -1.32]]}, {"site": "O2", "mean": -1.64, "tensor": [[-1.26, 0.13, 0.17], [0.13, -1.2, -0.24], [0.02, -0.36, -2.47]]}, {"site": "O3", "mean": -1.71, "tensor": [[-1.93, -0.76, 0.42], [-0.76, -1.86, 0.64], [0.39, 0.6, -1.34]]}, {"site": "O4", "mean": -1.56, "tensor": [[-1.42, 0.4, -0.25], [0.19, -1.94, 0.18], [-0.26, 0.24, -1.33]]}, {"site": "O5", "mean": -1.58, "tensor": [[-2.12, 0.21, 0.22], [0.34, -1.38, -0.06], [0.18, -0.06, -1.24]]}, {"site": "O6", "mean": -1.73, "tensor": [[-1.12, 0.06, -0.03], [0.11, -2.78, -0.46], [-0.07, -0.34, -1.3]]}, {"site": "O7", "mean": -1.66, "tensor": [[-1.16, -0.02, 0.17], [-0.07, -1.26, -0.01], [0.16, 0.06, -2.55]]}], "infrared_active_frequencies_cm-1": [33, 56, 83, 101, 111, 122, 160, 175, 191, 203, 233, 241, 266, 290, 302, 317, 324, 343, 351, 406, 432, 452, 473, 489, 500, 580, 727, 870, 876, 897, 911, 927, 996], "permittivity_that_each_adds": [1.36, 0.18, 0.22, 0.07, 0.15, 0.17, 0.02, 0.01, 0.02, 0.03, 0.2, 0.02, 0.29, 0.17, 0.26, 0.22, 0.1, 0.11, 0.06, 0.27, 0.09, 0.05, 0.26, 0.23, 0.11, 0.04, 0.15, 0.1, 0.03, 0.05, 0.13, 0.03, 0.0], "other_optical_frequencies_cm-1": [97, 99, 114, 152, 161, 181, 203, 219, 232, 247, 277, 302, 318, 349, 377, 392, 410, 436, 471, 481, 499, 506, 597, 724, 873, 879, 890, 903, 921, 962], "highest_polar_longitudinal_frequency_cm-1": 998}, "structure": {"cell": {"a": 6.264, "b": 6.351, "c": 8.261, "alpha": 96.6, "beta": 103.98, "gamma": 102.7}, "sites": [["Rb", "1a", 0, 0, 0], ["Rb", "1b", 0, 0, 0.5], ["Al", "2i", 0.3762, 0.6859, 0.2288], ["As", "2i", 0.1766, 0.472, 0.8139], ["As", "2i", 0.4919, 0.2427, 0.3364], ["O", "2i", 0.0909, 0.677, 0.2712], ["O", "2i", 0.2258, 0.6457, 0.9922], ["O", "2i", 0.2238, 0.6381, 0.66], ["O", "2i", 0.3272, 0.3791, 0.2231], ["O", "2i", 0.3356, 0.2925, 0.8141], ["O", "2i", 0.4221, 0.9896, 0.2283], ["O", "2i", 0.4705, 0.2538, 0.5333]], "relaxed_in": "r²SCAN", "starting_structure": "a measured one from the Crystallography Open Database"}, "ground_state": {"method": "r²SCAN", "program": "dft", "energy_above_hull_meV_per_atom": 0, "magnetic_order": "none"}, "notes_on_the_results": {"notes": ["Of the 5.19 that the ions add to the mean permittivity, 1.36 comes from the vibration at 33 cm⁻¹ (kinetic energy 84% Rb). The polar vibrations' mean frequency, weighted by what each adds and taken over inverse squares, is 61 cm⁻¹.", "The lowest optical vibration's kinetic energy is 84% Rb, and the highest one's 85% O and 15% As.", "The structure's symmetry forbids piezoelectricity."]}, "run_times": {"this_property": ["r²SCAN DFPT Γ-point phonons, permittivity and Born charges with their ground state (22 atoms, 40 k-points, further k-points of its own for the field's response): 58 s on 16 vCPUs (AMD EPYC)."]}}